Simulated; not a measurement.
{"formula": "Ac3O4I", "space_group": "P4/mmm", "property": "band gap", "method": {"name": "HSE06, without phonons or spin–orbit coupling, but for the values that name the coupling", "program": "dft", "known_error": "In our tests on 150 semiconductors to which it gave 1 to 4 eV, HSE06 missed the measured gap by 0.3 eV on average, and was up to about 1 eV too narrow in ionic ones."}, "notes": ["HSE06's band edges were sought on its k-mesh, at points where the ground state's bands lie at or near their edges, and where its own levels pointed to a narrower gap. So a place that symmetry doesn't fix is usually taken from those bands, and is only rough.", "The change that spin–orbit coupling makes to the gap is from HSE06 made self-consistent with it.", "Coordinates of k are in the reciprocal axes of the conventional cell."], "structure": {"cell": {"a": 4.274, "c": 10.173}, "sites": [["Ac", "1a", 0, 0, 0], ["Ac", "2h", 0.5, 0.5, 0.2568], ["O", "4i", 0, 0.5, 0.1515], ["I", "1b", 0, 0, 0.5]], "relaxed_in": "r²SCAN", "starting_structure": "a calculated one from the Alexandria database"}, "values": {"band_gap_eV": 3.85, "gap_type": "indirect", "valence_top_at": "near k = (0.3, 0.3, 0)", "conduction_bottom_at": "Γ", "least_direct_gap_eV": 4.09, "least_direct_gap_at": "Γ", "band_gap_with_spin_orbit_eV": 3.81, "least_direct_gap_with_spin_orbit_eV": 3.94}, "ground_state": {"method": "r²SCAN", "program": "dft", "energy_above_hull_meV_per_atom": 0, "band_gap_eV": 3.23, "band_gap_with_spin_orbit_eV": 3.2, "magnetic_order": "none"}, "run_times": {"this_property": ["HSE06 single point with band energies, 2 runs (8 atoms): 7 s (18 k-points, bands at 1 k-point) and 12 s (36 k-points, bands at 8 k-points) on 16 vCPUs (AMD EPYC).", "HSE06+SOC single point with band energies (8 atoms, 18 k-points, bands at 1 k-point): 4.3 min on 32 vCPUs (AMD EPYC).", "Together these used 2.4 vCPU-hours."]}}